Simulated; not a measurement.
{"formula": "RbAuSe", "space_group": "Cmcm", "property": "point defect", "of": {"defect": "As on Se's site"}, "method": {"name": "r²SCAN+rVV10 supercell at one k-point, searched from several starting structures in PBEsol, corrected for its size, and set against HSE06's band edges", "program": "VASP 6.6.1, with our DFT code for the band edges and the permittivity, and pydefect 0.10.1 for the correction", "known_error": "Twenty-four acceptors' levels were 0.26 eV from measured ones on average, and mostly too deep; formation energies were 0.5 eV off for Schottky and Frenkel pairs, nearly all in halides, and a like calculation of neutral oxygen vacancies was 0.8 eV off."}, "notes": ["Charges from +1 to −1 were calculated, in a supercell of 48 atoms whose images lie 12.6 Å apart. There, at one mean-value k-point, away from Γ, VASP relaxed eight defect structures with PBEsol, and then, with r²SCAN+rVV10, the best at each charge that the defect held. A relaxation stops, often at its first step in the second functional, once it is predicted to gain under 4 meV more in the first or 8 meV in the second, and that gain is counted. One that runs out of steps may have up to 50 meV left. The size correction (after Kumagai and Oba) uses a static permittivity of 5.3 to 9.5 by axis.", "Only the nearest neighbours are listed, so longer bonds may be left out.", "The remaining notes are on the crystal's structure and ground state.", "The gap in r²SCAN+rVV10 is typically 20 to 30% too narrow, by our tests.", "With spin–orbit coupling a gap in r²SCAN+rVV10 is usually too narrow, so it needn't be nearer the real one than the gap without."], "caution": "Some of these results are doubtful; see the notes after them.", "values": {"stable_charges": null, "transition_levels": null, "formation_energy_with_fermi_level_at_valence_band_top_eV": null, "formation_energy_with_fermi_level_in_mid_gap_eV": null}, "structure": {"cell": {"a": 6.719, "b": 8.348, "c": 6.688}, "sites": [["Rb", "4c", 0, 0.3686, 0.25], ["Au", "4a", 0, 0, 0], ["Se", "4c", 0, 0.788, 0.25]], "relaxed_in": "r²SCAN+rVV10", "starting_structure": "a measured one from the Crystallography Open Database"}, "ground_state": {"method": "r²SCAN+rVV10", "program": "our DFT code", "energy_above_hull_meV_per_atom": 0, "magnetic_order": "none"}, "notes_on_the_results": {"notes": ["The band edges are HSE06's, by our DFT code, 2.7 eV apart. Aligned by the mean electrostatic potential, HSE06's valence-band top lies 0.37 eV below r²SCAN+rVV10's, and its conduction-band bottom 0.19 eV above r²SCAN+rVV10's, whose gap is 2.10 eV with the supercell's settings. These values leave out spin–orbit coupling, which narrows the ground state's gap by 0.10 eV. Unless it is said below, a deep level stays put while those edges move, so its depth changes by that edge's shift.", "The defect's levels aren't settled, since at a charge of +1 the whole cell rearranged. Started from the same rearrangement, the perfect supercell gains nothing that matters in PBEsol, so the rearrangement is the defect's own, and reaches too far for this cell.", "The study goes on without counting those runs of the defect, so none of the numbers below is settled. As the Fermi level rises through the gap, the defect's charge goes from 0 to −1. (0/−1) lies 1.40 eV above the valence-band top and 1.26 eV below the conduction-band bottom. A missing state could only deepen the acceptor level.", "At a charge of −1, it has 2 Au at 2.43 Å and 3 Rb at 3.42 Å, where Se had 2 Au at 2.43 Å and 3 Rb at 3.43 to 3.50 Å. At a charge of 0, with one unpaired electron and 57% of the atoms' spin on one As, it has 2 Au at 2.41 Å and 2 Rb at 3.47 Å, where Se had 2 Au at 2.43 Å and 2 Rb at 3.43 Å.", "Formation energy, not settled: 0.77 eV with the Fermi level in mid-gap (0.77 eV at the valence-band top and −0.49 eV at the conduction-band bottom), under the conditions of growth that favour the defect most, with chemical potentials, counted from the elements at 0 K, of −0.13 eV for As and −0.83 eV for Se, in equilibrium with elemental Au, solid Rb₃AuSe₂ (structure by analogy) and solid Rb₃AsSe₃ (structure by analogy). Where the energy is below zero, the defect would form until it had moved the Fermi level.", "At a charge of −1 the defect can capture a hole from the valence-band top, which frees 1.40 eV. Its luminescence isn't settled, since its levels aren't, so these numbers are only for information. The atoms then move, by 2.5 amu^½ Å in mass-weighted distance, and give 0.26 eV to phonons, so the emission peaks at 1.14 eV. Of that relaxation, 0.15 eV is the correction for the cell's size, mostly for the ions' polarisation beyond it. The motion and its forces are only those within the cell. By the forces that set off that motion, the phonons' mean energy is 17 meV, and so the Huang–Rhys factor is 15. That makes the band 0.15 eV wide at half its height in the cold, and 0.28 eV at 300 K. The two states' parabolas cross 1.3 eV up, which is the classical barrier to capture without light. Any error in HSE06's gap passes into these energies.", "At a charge of +1 at least one starting structure didn't settle, or rearranged the whole cell, and is left out.", "These further numbers aren't settled. Another state at a charge of +1 isn't counted, since the whole cell rearranged. If it is counted, then by r²SCAN+rVV10's own states, at +1, 0 and −1, the uncounted state at a charge of +1 misses being stable by 0.17 eV."]}, "run_times": {"this_property": ["Our DFT code, r²SCAN single point, 2 runs (6 atoms): 6 s (60 k-points) and 6 s (192 k-points) on 4 vCPUs (AMD EPYC).", "Our DFT code, r²SCAN single point with band energies, 4 runs (6 atoms, 60 k-points): from 6 s to 8 s (both of those: bands at 16 k-points) on 4 vCPUs (AMD EPYC), summing to 29 s.", "Our DFT code, HSE06 single point with band energies (6 atoms, 64 k-points, bands at 3 k-points): 50 s on 16 vCPUs (AMD EPYC).", "Our DFT code, r²SCAN single point with band energies (6 atoms, 108 k-points, bands at 4 k-points): 8 s on 4 vCPUs (AMD EPYC).", "Our DFT code, r²SCAN DFPT Γ-point phonons, permittivity and Born charges with their ground state (6 atoms, 72 k-points, further k-points of its own for the field's response): 24 s on 16 vCPUs (AMD EPYC).", "pydefect, finite-size charge corrections, 10 runs: 2 to 3 s each on 4 vCPUs, summing to 26 s.", "Its runs, timed or not, include those on the perfect crystal, and any on an element, but not those behind its hull of competing phases."]}}